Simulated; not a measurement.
{"property": "migration barrier of a dopant or an impurity", "host": "GeO2", "host_structure": "α-quartz", "guest": "S", "defect": "interstitial S", "charge": 0, "unpaired_electrons": 0, "choice_of_charge": "A rough first look in r²SCAN tried the charges +2, 0 and −2. This one was taken as the lowest of those over part of the gap. It needn't be the stable one at a given Fermi level.", "definition": "The highest point of the lowest path that was found on which the guest can travel without end in at least one direction, counted from the defect's lowest form (a form is a relaxed local minimum), at a fixed charge and spin. As for diffusion in equilibrium, the path needn't pass through that form, though a guest that starts there has to get out of it first. The guest may take a host atom's site while that atom stays beside it (within 3.3 Å for the lowest form, unless the path has a lower one, and about 4.7 Å on the way, or 0.3 Å more in the larger cell). It leaves out the energy to form the defect, and any trapping at others.", "method": "Plane-wave PAW DFT in our DFT code, on the host's r²SCAN lattice, with the supercell fixed and all atoms free. Forms were relaxed from many starts and joined by climbing-image elastic bands, in r²SCAN at 420 eV, in 72 sites with one mean-value k-point. The search then went on from its low forms and hops in 243 sites with the Γ point. In all it took 153 relaxations and 107 bands in r²SCAN. r²SCAN's barrier is from single points on the deciding structures, at 520 eV with one mean-value k-point. HSE06's adds to each of those the change from r²SCAN to HSE06 in the 72-site cell, where both relaxed the forms and the bands. HSE06 had no search of its own. The barrier has no spin polarisation. Single points at 420 eV, with the searches' k-points, then tested the lowest form and the highest saddle against r²SCAN's triplet and, if that lay under 2.5 eV above, against a start with opposite spins. Warnings about magnetism can come from those. There is no zero-point, thermal, spin–orbit or added dispersion term.", "known_errors": "Against measured barriers of interstitials, r²SCAN missed 13 in covalent semiconductors, mostly silicon, by 0.11 eV on average (at worst 0.75 too low); 5 of H, Li and He in TiO₂, SnO₂ and In₂O₃ by 0.42 eV on average (at worst 1.15 too low); and 10 loosely measured ones, most in nitrides, by 0.43 eV on average (at worst 1.15 too low). HSE06 did about as well. None was of a halogen or in HfO₂, ZrO₂ or Al₂O₃, and a measured barrier can include trapping or be along a harder direction. The search can miss a lower form or path. A second one, with other random starts and twice the effort, moved 3 of 97 barriers by over 0.1 eV. VASP, on the same structures, came within 0.02 eV of 18 r²SCAN barriers of closed-shell defects in hosts with a gap, on average, and 0.11 at worst.", "migration_barrier_eV": {"r2SCAN": 1.01, "HSE06": 1.06}, "r2SCAN_barrier_is_for_travel": "along [0 0 1]", "directions": {"about": "These are r²SCAN's as relaxed, and those by extent count from form A. Directions and planes are in the conventional cell, and stand for their equivalents, which together may span more dimensions than one path does. All but the lowest had a lighter search, and so are upper bounds.", "r2SCAN_barriers_by_extent_of_travel_eV": {"along [0 0 1]": 1.01, "in all three dimensions": 1.23}}, "path": {"about": "Structures and energies here are r²SCAN's as relaxed, before the final single points, and energies count from form A. A letter stands for all of a form's copies by symmetry, and a hop may be taken either way. Up to five of the lowest forms are listed, with those on the path. Other atoms than those named may lie well off their sites.", "forms": {"A": {"r2SCAN_energy_eV": 0.0, "is": "S 0.8 Å from a site of O, with a displaced O atom 1.7 Å from it. Nearest to the guest are 1 O at 1.66 Å."}, "B": {"r2SCAN_energy_eV": 0.05, "is": "S 0.8 Å from a site of O, with a displaced O atom 1.7 Å from it. Nearest to the guest are 1 O at 1.67 Å."}, "C": {"r2SCAN_energy_eV": 0.07, "is": "S 0.6 Å from a site of O, with a displaced O atom 1.6 Å from it. Nearest to the guest are 1 O at 1.65 Å."}, "D": {"r2SCAN_energy_eV": 0.35, "is": "S 0.6 Å from a site of O, with a displaced O atom 1.6 Å from it. Nearest to the guest are 1 O at 1.55 Å."}, "E": {"r2SCAN_energy_eV": 0.36, "is": "S 0.4 Å from a site of O, with a displaced O atom 1.6 Å from it. Nearest to the guest are 1 O at 1.58 Å."}}, "hops": [{"hop": 1, "between": ["B", "A"], "largest_moves": "O by 1.4 Å", "r2SCAN_energies_along_it_eV": [0.05, 0.29, 0.85, 0.31, 0.0]}, {"hop": 2, "between": ["B", "B"], "largest_moves": "S by 1.9 Å", "r2SCAN_energies_along_it_eV": [0.05, 0.33, 1.01, 0.57, 0.17, 0.05], "is_the_highest": true}, {"hop": 3, "between": ["A", "C"], "largest_moves": "O by 1.7 Å and S by 0.8 Å", "r2SCAN_energies_along_it_eV": [0.0, 0.1, 0.33, 0.46, 0.59, 0.43, 0.18, 0.07]}, {"hop": 4, "between": ["C", "C"], "largest_moves": "S by 1.9 Å, O by 1.1 Å and O by 1.1 Å", "r2SCAN_energies_along_it_eV": [0.07, 0.16, 0.71, 0.81, 0.72, 0.17, 0.07]}], "a_sequence_of_hops_that_repeats": [1, 2, 1, 3, 4, 3], "at_the_highest_saddle": "Nearest to the guest are 2 O at 2.07 Å."}, "r2SCAN_as_relaxed_by_sites_in_the_supercell_eV": {"72": 0.96, "243": 1.01, "72, for the larger cell's form and saddle": 0.96}, "structures": {"about": "The cells are the host's r²SCAN ones. The atoms are those within 4.5 Å of the guest, in Å from it, as r²SCAN relaxed them. The saddle needn't lie beside the lowest form.", "space_group": "P3_121 (152)", "conventional_cell_ang": [[4.986, 0.0, 0.0], [-2.493, 4.318, 0.0], [0.0, 0.0, 5.677]], "supercell_ang": [[-7.48, 12.955, 0.0], [-7.48, -12.955, 0.0], [0.0, 8.637, 17.032]], "lowest_form": ["S 0.00 0.00 0.00", "O -1.65 -0.10 -0.06", "Ge 0.10 2.08 0.59", "O 2.39 -1.36 -0.85", "Ge -2.30 -0.33 -1.71", "O 1.79 2.07 1.02", "O -0.75 -0.47 2.89", "O -1.05 -2.69 0.94", "Ge -0.16 -2.01 2.31", "O -1.02 -0.54 -2.87", "O 1.54 -1.90 1.91", "O -0.30 3.08 -0.79", "O 2.28 1.30 -1.85", "O -0.88 2.62 1.94", "Ge 2.43 -2.45 0.51", "O -0.26 -3.01 -1.89", "Ge 3.35 0.01 -1.35", "Ge -2.71 -2.44 0.43", "O -3.18 -1.74 -1.15", "Ge -0.20 -2.02 -3.33", "O -3.13 1.13 -2.11", "O -3.41 1.82 0.96", "Ge -2.56 2.39 2.37", "O -3.48 -1.70 1.82", "O 4.30 0.43 0.06", "O 1.80 -3.97 -0.05", "Ge 2.58 2.52 2.50", "O 1.43 -1.67 -3.82"], "highest_saddle": ["S 0.00 0.00 0.00", "O -0.10 1.97 -0.61", "O -0.10 -1.97 0.61", "Ge 0.78 -2.28 -0.98", "Ge 0.78 2.29 0.98", "Ge -1.85 -2.05 1.01", "Ge -1.85 2.05 -1.01", "O -2.47 -0.51 1.52", "O -2.47 0.51 -1.52", "O 0.76 1.48 2.55", "O 0.76 -1.48 -2.55", "O 2.73 -0.38 1.58", "O 2.73 0.38 -1.58", "Ge 1.68 0.04 2.92", "Ge 1.68 -0.04 -2.92", "O 2.41 -2.53 -0.40", "O 2.41 2.53 0.40", "O 0.60 -1.26 3.36", "O 0.60 1.26 -3.36", "O -2.59 2.59 0.47", "O -2.59 -2.59 -0.47", "Ge 3.27 -1.92 0.99", "Ge 3.27 1.92 -0.99", "O 0.12 3.85 1.42", "O 0.12 -3.85 -1.42", "O -2.00 3.13 -2.35", "O -2.00 -3.13 2.35", "Ge -3.42 -0.02 2.90", "Ge -3.42 0.02 -2.90"]}, "warnings_in_any_run_including_those_set_aside": {"cutoff_below_recommended": "The cutoff of 420 eV is below the recommended 500 eV.", "barrier_in_doubt": "The path is highest at an end point, so it has no barrier, to the accuracy of force_tolerance.", "neb_end_point": "The last end point is at least 0.552 eV higher than another geometry on the same side of the energy maximum, so the barrier from this end point is underestimated.", "lost_moment": "An atom or the cell lost its initial magnetic moment."}, "run_times": ["a first look at one charge, with several r²SCAN relaxations side by side, in our DFT code (73 atoms): 282 s on 16 vCPUs (AMD EPYC).", "a stretch of the search, which is many r²SCAN relaxations and elastic bands, in our DFT code, 4 runs (73 to 244 atoms): 833 to 6,414 s each on 16 vCPUs (AMD EPYC).", "r²SCAN single point, in our DFT code, 2 runs (73 atoms): 16 to 17 s each on 16 vCPUs (AMD EPYC).", "r²SCAN single point, at the higher cutoff and on the finer mesh, in our DFT code, 7 runs (244 atoms): 74 to 92 s each on 16 vCPUs (AMD EPYC).", "relaxations in r²SCAN and then in HSE06, in our DFT code, 3 runs (73 atoms): 66 to 89 s each on 16 vCPUs (AMD EPYC).", "elastic bands in r²SCAN and then in HSE06, with their ends' relaxations, in our DFT code, 4 runs (73 atoms): 289 to 433 s each on 16 vCPUs (AMD EPYC, Intel Xeon).", "HSE06 single point, in our DFT code (73 atoms): 46 s on 16 vCPUs (AMD EPYC).", "r²SCAN single points that test a closed shell against spin-polarised states, in our DFT code (244 atoms): 202 s on 16 vCPUs (AMD EPYC).", "r²SCAN and HSE06 single points that test a closed shell against spin-polarised states, in our DFT code, 2 runs (73 atoms): 115 to 148 s each on 16 vCPUs (AMD EPYC)."]}